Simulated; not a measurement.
{"formula": "GeO2", "space_group": "Pbcn", "property": "point defect", "of": {"defect": "C on O's site"}, "method": {"name": "DD-RSH-CAM supercell at one k-point, with the atoms held where r²SCAN left them after a search in PBEsol, and corrected for its size", "program": "VASP 6.6.1, with our DFT code for the band gap and the permittivities, and pydefect 0.10.1 for the correction", "known_error": "Four deep acceptors' levels were 0.4 to 1.2 eV deeper than measured."}, "notes": ["Charges from +4 to −2 were calculated, in a supercell of 96 atoms whose images lie 10.1 Å apart. There, at one mean-value k-point, away from Γ, VASP relaxed 19 defect structures with PBEsol, and then, with r²SCAN, the best at each charge that the defect held. A relaxation stops, often at its first step in the second functional, once it is predicted to gain under 4 meV more in the first or 8 meV in the second, and that gain is counted. One that runs out of steps may have up to 50 meV left. The size correction (after Kumagai and Oba) uses a static permittivity of 12.0 to 13.7 by axis.", "The remaining notes are on the crystal's structure and ground state.", "The gap in r²SCAN is typically 20 to 30% too narrow, by our tests."], "caution": "Some of these results are doubtful; see the notes after them.", "structure": {"cell": {"a": 4.31, "b": 5.326, "c": 4.771}, "sites": [["Ge", "4c", 0, 0.1578, 0.25], ["O", "8d", 0.2319, 0.1133, 0.5794]], "relaxed_in": "r²SCAN", "starting_structure": "a calculated one from the Materials Project"}, "values": {"host_band_gap_eV": 5.25, "stable_charges": [4, 3, 2, 1, 0, -1], "further_charges_may_be_stable": true, "transition_levels": [{"charges": "+4/+3", "above_valence_band_eV": 2.62, "below_conduction_band_eV": 2.63}, {"charges": "+3/+2", "above_valence_band_eV": 2.64, "below_conduction_band_eV": 2.6}, {"charges": "+2/+1", "above_valence_band_eV": 2.9, "below_conduction_band_eV": 2.35}, {"charges": "+1/0", "above_valence_band_eV": 3.15, "below_conduction_band_eV": 2.1}, {"charges": "0/-1", "above_valence_band_eV": 3.9, "below_conduction_band_eV": 1.35}]}, "ground_state": {"method": "r²SCAN", "program": "our DFT code", "energy_above_hull_meV_per_atom": 36, "magnetic_order": "none"}, "notes_on_the_results": {"notes": ["VASP then ran DD-RSH-CAM on seven of the defect's structures and on the perfect cell, with the atoms held. Those are the states that were stable in r²SCAN or might become so, and the hybrid hasn't tested any other charge. The valence-band top is the perfect cell's highest level, moved by r²SCAN's step from its k-point to the true top, and the gap of 5.2 eV is DD-RSH-CAM's by our DFT code. DD-RSH-CAM's share of exact exchange falls from 100% at short range to 24% at long range, which is the inverse of the crystal's electronic permittivity, and is half way between at 0.3 Å.", "As the Fermi level rises through the gap, the defect's charge goes from +4 to +3, then +2, then +1, then 0, then −1. (+4/+3) lies 2.62 eV above the valence-band top and 2.63 eV below the conduction-band bottom. (+3/+2) lies 2.64 eV above the valence-band top and 2.60 eV below the conduction-band bottom. (+2/+1) lies 2.90 eV above the valence-band top and 2.35 eV below the conduction-band bottom. (+1/0) lies 3.15 eV above the valence-band top and 2.10 eV below the conduction-band bottom. (0/−1) lies 3.90 eV above the valence-band top and 1.35 eV below the conduction-band bottom.", "Counting from the valence-band top, the study from r²SCAN's energies, in HSE06's gap of 4.0 eV, has (+4/+3) at 1.52 eV; (+3/+2) at 1.53 eV; (+2/+1) at 1.87 eV; (+1/0) at 2.28 eV; (0/−1) at 3.08 eV. That puts (+4/+3) 2.46 eV, (+3/+2) 2.45 eV, (+2/+1) 2.11 eV, (+1/0) 1.70 eV and (0/−1) 0.89 eV below HSE06's conduction-band bottom.", "At a charge of −1, with one unpaired electron and 73% of the atoms' spin on one C, it has 3 Ge at 1.86 to 1.89 Å, where O had 3 Ge at 1.87 to 1.94 Å. At a charge of 0, it has 1 O at 1.56 Å and 3 Ge at 1.93 to 2.02 Å, where O had 3 Ge at 1.87 to 1.94 Å, and lies 0.5 Å off the site. At a charge of +1, with one unpaired electron and 44% of the atoms' spin on one C, it has 1 O at 1.42 Å and 1 Ge at 1.94 Å, where O had 3 Ge at 1.87 to 1.94 Å (of which 2 Ge are now 2.14 to 2.21 Å away), and lies 0.6 Å off the site, and one O atom has moved 0.7 Å towards the defect's site. At a charge of +2, it has 1 O at 1.31 Å and 1 Ge at 1.95 Å, where O had 3 Ge at 1.87 to 1.94 Å (of which 2 Ge are now 2.15 to 2.62 Å away), and lies 0.7 Å off the site, and one O atom has moved 0.7 Å towards the defect's site. At a charge of +3, with one unpaired electron and 42% of the atoms' spin on one C, it has 2 O at 1.39 Å and 1 Ge at 1.98 Å, where O had 3 Ge at 1.87 to 1.94 Å (of which 2 Ge are now 2.52 to 3.25 Å away), and lies 1.3 Å off the site.", "At a charge of +2, DD-RSH-CAM leaves a force of 1.8 eV/Å, net of any in the perfect cell, on an atom, so that state might gain up to some tenths of an eV by relaxing.", "No charge more positive than +4 was calculated, though it may reach one, so a level may be missing. Only the nearest neighbours are listed, so longer bonds may be left out.", "The charge +3 is stable by only 0.01 eV, which is within this method's error, so it may not be stable at all. In our tests on nine oxides of Zn, Cd or main-group metals, DD-RSH-CAM's gap was always wider than the measured one, by 0.7 eV on average. So this gap may be too wide, and levels may lie nearer one edge or both than is given.", "The remaining notes are on the crystal's structure and ground state.", "The crystal lies 36 meV per atom above another structure of this formula, one from the Materials Project in space group P4_2/mnm."]}, "run_times": {"this_property": ["Our DFT code, r²SCAN DFPT permittivity and Born charges with their ground state (12 atoms, 150 k-points, further k-points of its own for the field's response): 17 s on 16 vCPUs (AMD EPYC).", "Our DFT code, RPA@r²SCAN dielectric matrix at one q-point with its ground state (12 atoms, 4 k-points, 983 empty bands, 150 eV screening cutoff): 16 s on 16 vCPUs (AMD EPYC).", "Our DFT code, DD-RSH-CAM single point (12 atoms, 108 k-points): 31 s on 16 vCPUs (AMD EPYC).", "Our DFT code, r²SCAN single point (12 atoms, 96 k-points): 5 s on 4 vCPUs (AMD EPYC).", "Our DFT code, HSE06 single point (12 atoms, 108 k-points): 21 s on 16 vCPUs (AMD EPYC).", "Our DFT code, r²SCAN single point with band energies (12 atoms, 216 k-points, bands at 4 k-points): 8 s on 4 vCPUs (AMD EPYC).", "Our DFT code, r²SCAN DFPT Γ-point phonons, permittivity and Born charges with their ground state (12 atoms, 150 k-points, further k-points of its own for the field's response): 25 s on 16 vCPUs (AMD EPYC).", "pydefect, finite-size charge corrections, 28 runs: 2 to 3 s each on 4 vCPUs, summing to 64 s.", "Its runs, timed or not, include those on the perfect crystal, and the semilocal search for the defect's structures."]}}